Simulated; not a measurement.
{"step": "cyclo[C(CH3)CH(SiI)CHCHCH]* → cyclo[C(CH3)CH(Si)CHCHCH]* + I*", "face": "ScSi(010)", "about": "Part of a network of reactions for the thermal atomic layer deposition of ScSi on itself. The slab was cut from the crystal at rev-vdW-DF2's lattice (a = 3.975, b = 9.870, c = 3.658 Å), and is 7.6 Å thick, with its lowest 50% of atoms held and Sc and Si outermost. In rev-vdW-DF2 it had the lowest surface energy of 26 endings of 9 low-index faces that aren't polar, each in its smallest cell, at chemical potentials midway between those of the film's equilibria with its two neighbouring solids. In rev-vdW-DF2's tests of this slab with Cl, CO and an adatom, a finer k-mesh than the energies' moved an energy of adsorption by up to 0.01 eV (0.6%), a wider cell (where the site was the same) by 0.007 eV (0.3%), and more held layers by 0.02 eV (1.1%), where the percentages are of those energies' mean size. Its low work function can bring the program's warning of density in the vacuum, but 7.5 Å more vacuum moved the energies of HN(CH₃)₂, CH₃ and Br by at most 0.001 eV (0.1% of their binding).", "method": "Plane-wave PAW DFT in our DFT code. rev-vdW-DF2 made the structures and vibrations, from starts that learned potentials proposed, and r²SCAN+rVV10, optB88-vdW and RPBE are single points on those structures. optB88-vdW is close kin to rev-vdW-DF2, so their agreement shows little, and RPBE has no dispersion, so it binds large fragments too weakly. A star marks what is adsorbed. Each fragment is alone in its cell on a clean face, where a film that grows is crowded and rough. Energies are electronic, with no zero-point energy unless they say so. The slab is Sc32Si32, with its lowest 32 atoms held, in a cell of 1.16 nm² by 25 Å, with a dipole correction. Its k-mesh is 2×2 shifted for structures and 3×3 for energies, which are extrapolated from a Gaussian smearing of 0.2 eV. Each energy had a search for lower electronic states. rev-vdW-DF2's also tested for a magnet, and the other methods have spin only where it found one. Wavenumbers are with the slab held still, so by the reduced mass the stretch of a bond to one of its atoms is too low, by up to about half where that atom is much the lighter. Reactants and products are each at their lowest found, and apart, from runs that aren't among those timed here. Atoms count as bonded within 1.22 times the sum of their covalent radii plus 0.1 Å, and hollows of different stacking aren't told apart.", "search": "The learned potential PET-MAD began 18 scans and 40 guesses with the bonds half made, and refined the lowest, which it also tried at 24 other places. Another learned potential climbed from 32 copies of the lowest tops. DFT tried 3 of the lowest paths, and a lower one may exist. Moves between sites and conformers are taken to be faster than the step. One calculator jumped between all these structures, which is the likely cause of any warning on its trajectory's energy.", "known_errors": ["Against 15 barriers of small molecules on Ru, Rh, Ir and NiAl, derived from measurements (three are those of functionals that match molecular beams, one of them RPBE), the mean absolute error was 0.41 eV (46% of the mean size) in rev-vdW-DF2, 0.50 (55%) in r²SCAN+rVV10, 0.35 (39%) in optB88-vdW and 0.16 (18%) in RPBE. On average rev-vdW-DF2 put the 7 from the gas 0.56 eV (77%) too low, the 5 splittings on the surface 0.29 eV (31%) too low and the 3 recombinations 0.28 eV (22%) too high. In rev-vdW-DF2, 29 differences between them of over 0.2 eV (0.87 on average) were 58% off, and 86% had the right sign. So rev-vdW-DF2 missed our pass mark (0.2 eV and 25%, with differences under 50% off and 85% right in sign). RPBE met it. Trends between faces are barely tested. No measured case had a halogen, a precursor or a large ligand, or was on Mo or a silicide.", "A random 162 steps were searched again on PET-MAD alone, about three times as hard and from another seed. In rev-vdW-DF2 its top was over 0.1 eV lower (about 14% of a typical barrier) in 24, and that much higher in 11. Only 10 of the lower ones were converged saddles that lead to the products, and those were at most 0.5 eV lower.", "As a test of the program alone, VASP made r²SCAN+rVV10 single points on the same structures for 1099 steps of smaller fragments without spin. Its barriers differed from our DFT code's by a mean 0.004 eV (0.6% of their mean size), and by at most 0.03."], "outcome": "On the lowest proposed path DFT couldn't converge this step's saddle, so the barrier is only an estimate, which may be too high or too low. The top is no stationary point: DFT relaxed it with its reacting coordinates held where PET-MAD's path was highest, and with springs on any other bond within the adsorbate that was about to part. ", "reaction_energy_eV": {"rev-vdW-DF2": -2.14, "r²SCAN+rVV10": -2.44, "optB88-vdW": -2.15, "RPBE": -2.41, "range": "0.30 eV, 13% of their mean size (0.30 eV without RPBE)", "signs": "agree"}, "in_rev-vdW-DF2": {"apart": {"cyclo[C(CH3)CH(SiI)CHCHCH]*": "C to 1 Sc (×3); H to 1 Sc; Si to 2 Sc; I to 2 Sc", "cyclo[C(CH3)CH(Si)CHCHCH]*": "C to 1 Sc; Si to 2 Sc and 1 Si", "I*": "I to 2 Sc"}, "at_the_top": {"bonds_to_the_slab_Å": {"C5–Sc(s)": [2.52], "C6–Sc(s)": [2.6], "C8–Sc(s)": [2.62], "C10–Sc(s)": [2.44], "C12–Sc(s)": [2.46], "H13–Sc(s)": [2.22], "Si14–Sc(s)": [3.0], "I15–Sc(s)": [3.02, 3.42]}, "own_bonds_Å": {"C1–C5": 1.5, "C5–C6": 1.41, "C6–C8": 1.41, "C8–C10": 1.42, "C5–C12": 1.47, "C10–C12": 1.48, "C12–H13": 1.21, "C12–Si14": 2.04, "Si14–I15": 2.73}, "bader_charge_e": -1.42, "bader_charges_e": {"C1": 0.01, "C5": -0.12, "C6": -0.12, "C8": -0.11, "C10": -0.24, "C12": -0.58, "Si14": 0.34, "I15": -0.56}, "work_function_eV": {"clean": 2.93, "with_it": 3.62}, "d_band_centre_of_the_bonded_atoms_when_clean_eV": 1.38, "largest_move_of_a_slab_atom_Å": 0.36, "wavenumbers_cm-1": "16i 53 70 78 97 122 124 168 191 202 213 235 292 319 372 532 560 609 707 758 790 818 845 869 947 996 1001 1031 1041 1085 1211 1260 1330 1343 1389 1418 1428 1450 1735 2870 2929 2956 2968 3107 3138", "structure_Å": "C1 0.00 0.00 3.00; H2 0.82 -0.17 2.28; H3 -0.24 1.08 3.05; H4 0.41 -0.28 3.99; C5 -1.23 -0.79 2.68; C6 -2.54 -0.25 2.76; H7 -2.76 0.79 2.98; C8 -3.48 -1.27 2.55; H9 -4.56 -1.16 2.62; C10 -2.80 -2.47 2.23; H11 -3.24 -3.47 2.28; C12 -1.34 -2.22 2.38; H13 -0.74 -2.49 1.37; Si14 -0.34 -3.95 2.82; I15 2.18 -2.91 2.75; Sc(s) -2.10 -1.08 0.33; Sc(s) 0.96 -3.75 0.12; Sc(s) 3.35 -1.11 0.08"}}, "notes": ["In rev-vdW-DF2, r²SCAN+rVV10, optB88-vdW, RPBE the top lies below the reactants or the products, so the barrier is at least the rise to the higher of those."], "run_times": ["a search for a fragment's poses with the learned potential PET-MAD (79 atoms): 1,040 s on 16 vCPUs (AMD EPYC).", "a search for a step's saddles with the learned potential PET-MAD (79 atoms): 1,419 s on 16 vCPUs (AMD EPYC).", "rev-vdW-DF2 search for a saddle and its ends in our DFT code, with the learned potential PET-MAD choosing the steps (79 atoms): 2,500 s on 16 vCPUs (Intel Xeon).", "rev-vdW-DF2 relaxation of a slab in our DFT code (64 atoms): 66 s on 16 vCPUs (Intel Xeon).", "rev-vdW-DF2 single point on a slab in our DFT code, with a search for lower electronic states, 3 runs (64 to 79 atoms): 26 to 242 s each on 16 vCPUs (AMD EPYC, Intel Xeon).", "r²SCAN+rVV10 single point on a slab in our DFT code, with a search for lower electronic states, 2 runs (64 to 79 atoms): 99 to 386 s each on 16 vCPUs (AMD EPYC, Intel Xeon).", "optB88-vdW single point on a slab in our DFT code, with a search for lower electronic states, 2 runs (64 to 79 atoms): 34 to 67 s each on 16 vCPUs (AMD EPYC, Intel Xeon).", "RPBE single point on a slab in our DFT code, with a search for lower electronic states, 2 runs (64 to 79 atoms): 29 to 48 s each on 16 vCPUs (AMD EPYC, Intel Xeon).", "searches for saddles and their ends with a learned potential, and not DFT (79 atoms): 36 s on one shared H100.", "rev-vdW-DF2 force constants of an adsorbate by finite differences in our DFT code, 3 runs (79 atoms): 329 to 383 s each on 16 vCPUs (AMD EPYC)."]}